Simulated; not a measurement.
{"material": "amorphous SiO₂/largely crystalline HfO₂ with an oxide layer of 75% Rb and 25% Ge", "family": "dipole layers between amorphous silica and largely crystalline hafnia", "design": {"dopant": "Rb", "codopant": "Ge", "share": 25}, "added_cations_1e14_per_cm2": {"Ge": 1.81, "Rb": 5.44}, "method": "Learned potentials made this structure. NEP89 quenched the two films, and PET-MAD relaxed them, and then, with every mass set to 25 u, melted the middle of the stack at 5000 K, held it at 3200 K for 4.5 ps, cooled it to 1400 K in 9 ps and then to 100 K, and relaxed it. r²SCAN at 500 eV (PAW, Γ point, dipole correction) then relaxed it for up to 12 steps, towards 0.12 eV/Å. Atoms tagged 0 stayed where the potentials put them, and those tagged 2 moved as one body. The undoped stacks' and crystalline oxides' values were calculated beforehand in the DFT code, with the same PAW files. A threshold shift is the vacuum step of a blank, which is the same stack with a layer of HfO₂, less this stack's.", "check_against_measurements": "This method missed its check: for six elements, differences between mean shifts were 0.32 V off, where 0.25 was allowed and predicting no change gives 0.44. That supports a large change's direction, and not its size. The other quantities are unchecked. No measured shift was compared for Ge. No measured shift was compared for Rb.", "limits": "There is no silicon channel, gate metal or fixed charge, and the layer was put at the interface by hand. The potentials have no explicit long-range electrostatics. PET-MAD's energies favour large dipoles more than r²SCAN's do, so it probably exaggerates differences between layers. The slab's free faces can set its gap. The melt's height is fixed by an assumed volume for each oxide, which the added thickness mostly repeats.", "note": "This is one small glass. Its step scatters from glass to glass by 0.6 to 1.2 V, depending on the layer, so only the mean of many is a prediction. A state's shares are as the DFT code divides it among the atoms, and another division would give other shares.", "zero_of_the_shifts": "The blank only adds HfO₂ to HfO₂, which should shift nothing, yet its vacuum step lies 0.26 ± 0.05 V from that of the stack with no layer, for an unknown cause. So the zero of these shifts is unsure by about that much, and those from the blank were mostly more negative than the measured ones.", "threshold_shift_of_all_cells_V": {"mean": -1.638, "standard_error": 0.102, "cells": 123, "mean_from_the_stack_with_no_layer": -1.373}, "r2SCAN": {"vacuum_step_hafnia_less_silica_eV": -1.213, "slab_gap_eV": 4.067, "highest_filled_state_shares": {"O": 0.95, "Si": 0.05, "Hf": 0.0, "Ge": 0.0, "Rb": 0.0}, "lowest_empty_state_shares": {"O": 0.49, "Si": 0.02, "Hf": 0.19, "Ge": 0.05, "Rb": 0.25}, "threshold_shift_V": -0.331, "largest_force_left_eV_per_angstrom": 0.097, "dopants": {"Ge": {"effective_coordination_number": 3.97, "oxygen_bond_angstrom": 1.763, "share_of_its_oxygens_on_Si": 0.14, "share_of_its_oxygens_on_Hf": 0.71}, "Rb": {"effective_coordination_number": 6.18, "oxygen_bond_angstrom": 2.932, "share_of_its_oxygens_on_Si": 0.44, "share_of_its_oxygens_on_Hf": 0.52}}, "Si_O_Si_bridges": 47, "oxygens_on_one_Si": 3, "O_O_bonds": 0}, "structure_from_the_learned_potentials": {"cell_angstrom": [10.5, 10.5, 29.0], "elements": "O Si Si Si O O O Si O O O O O O O Si O O Si Si O O Si O O Si O O Si O Si O Si O Si O O O Si O O O O O Si Si O O O Si O O O O Si O O Si O O O O O Si O Si O Si Si Si O O O O O Hf O Hf O O Hf Hf Hf Hf Hf O O O Hf O O O O Hf O Hf O O O O O O O O O O O O O Hf O Hf Hf O Hf Hf O O O O Hf Hf O O O Hf O O Hf O Hf Hf Hf O O O Hf O O O O Hf O O O O Ge O Rb Ge O O O Rb Rb Rb Rb O Rb", "tags": "111010100110101011000100100011101000011111101111011010101000010100111010111121111111212121222221221212221222122122211111211122211122221122122121111111111111111", "positions_angstrom": [[0.421, 7.87, 13.021], [6.086, 9.378, 10.267], [1.741, 6.912, 13.165], [6.634, 8.382, 7.363], [5.067, 1.242, 12.552], [3.826, 2.789, 8.678], [7.482, 10.354, 10.764], [9.465, 2.589, 8.13], [0.504, 2.255, 7.666], [8.594, 6.902, 12.426], [4.527, 8.38, 10.105], [0.215, 10.23, 7.624], [6.455, 8.327, 11.57], [9.564, 5.928, 5.943], [5.135, 0.266, 10.178], [0.152, 10.073, 5.989], [0.303, 3.319, 11.507], [6.595, 3.06, 10.974], [8.408, 1.641, 5.694], [4.251, 2.934, 7.138], [5.741, 6.997, 7.364], [3.053, 10.026, 11.543], [5.97, 5.375, 7.285], [7.142, 5.053, 6.222], [6.648, 5.683, 11.343], [5.689, 0.572, 5.956], [8.088, 7.968, 6.819], [10.138, 7.206, 8.254], [10.463, 1.913, 10.711], [1.437, 5.365, 12.556], [6.142, 4.505, 10.335], [8.391, 1.663, 7.328], [3.444, 3.417, 10.079], [6.766, 9.087, 8.805], [2.854, 0.858, 6.001], [1.548, 0.157, 5.329], [4.211, 0.313, 5.286], [1.114, 1.114, 9.854], [0.311, 7.428, 9.708], [6.198, 3.47, 13.548], [4.527, 4.515, 10.556], [8.831, 9.448, 12.893], [2.107, 4.307, 10.041], [4.683, 4.481, 6.839], [9.565, 8.176, 12.202], [3.119, 8.499, 10.847], [2.147, 6.744, 14.669], [9.294, 2.369, 9.699], [3.076, 2.492, 6.076], [6.318, 2.323, 12.486], [0.174, 5.932, 10.387], [6.43, 4.784, 8.721], [9.862, 8.388, 10.628], [9.149, 4.119, 7.734], [6.962, 6.997, 12.267], [2.651, 0.53, 7.612], [1.823, 8.063, 9.863], [9.586, 7.378, 6.72], [9.504, 0.503, 5.295], [8.792, 3.213, 5.295], [6.974, 1.133, 5.105], [3.285, 2.156, 11.07], [6.045, 9.573, 6.45], [4.115, 0.759, 11.308], [5.433, 1.809, 6.992], [8.686, 4.574, 6.24], [9.871, 0.886, 11.764], [8.368, 0.259, 12.0], [0.997, 4.755, 11.107], [1.196, 0.878, 8.245], [7.651, 1.428, 12.872], [10.424, 8.464, 5.823], [8.515, 2.579, 20.175], [3.097, 0.101, 18.189], [1.453, 5.098, 20.056], [8.446, 6.543, 18.38], [10.196, 1.186, 22.08], [3.212, 3.976, 19.732], [4.95, 10.334, 19.931], [8.484, 5.098, 19.89], [4.854, 1.289, 18.502], [10.194, 3.981, 19.725], [10.182, 9.2, 19.74], [6.709, 9.145, 19.773], [6.696, 4.965, 23.468], [10.306, 5.367, 18.102], [4.947, 8.917, 23.833], [4.878, 2.566, 20.185], [4.947, 7.549, 22.362], [4.93, 5.085, 19.902], [3.191, 3.715, 21.883], [6.695, 6.433, 22.074], [10.199, 3.714, 21.886], [10.195, 4.964, 23.471], [3.193, 1.186, 22.077], [8.544, 1.324, 18.459], [4.942, 3.668, 23.833], [1.448, 8.914, 23.834], [5.195, 6.756, 16.298], [10.194, 6.434, 22.078], [10.308, 0.105, 18.168], [1.447, 3.667, 23.845], [1.444, 0.856, 23.895], [8.445, 0.86, 23.894], [1.443, 10.326, 20.104], [8.442, 6.112, 23.892], [6.702, 3.712, 21.885], [4.946, 0.858, 23.887], [4.93, 7.804, 20.171], [4.946, 2.299, 22.362], [6.703, 8.962, 21.879], [1.45, 1.268, 18.702], [1.445, 7.548, 22.36], [1.444, 6.11, 23.892], [8.446, 7.551, 22.36], [1.454, 6.563, 18.662], [8.2, 1.006, 16.349], [10.262, 7.854, 18.221], [6.644, 9.149, 15.423], [1.444, 7.814, 20.239], [10.195, 10.211, 23.466], [3.207, 9.198, 19.753], [3.139, 7.854, 18.238], [6.683, 10.459, 18.138], [3.197, 6.434, 22.078], [6.698, 10.214, 23.464], [10.198, 8.963, 21.878], [8.45, 10.349, 19.892], [6.712, 3.96, 19.739], [8.471, 7.804, 20.158], [1.445, 2.301, 22.369], [8.447, 2.303, 22.367], [3.194, 10.21, 23.464], [8.45, 3.668, 23.844], [6.704, 5.312, 18.177], [6.693, 2.496, 18.341], [3.194, 4.963, 23.469], [6.699, 1.185, 22.075], [3.138, 2.597, 18.199], [4.947, 6.111, 23.895], [8.449, 8.917, 23.836], [4.946, 6.56, 18.42], [3.195, 8.962, 21.878], [3.113, 5.361, 18.114], [6.432, 6.844, 13.816], [6.704, 7.817, 18.291], [6.661, 7.35, 15.564], [1.45, 2.57, 20.237], [8.796, 4.234, 13.473], [6.684, 0.151, 16.341], [10.274, 2.594, 18.206], [5.17, 1.012, 16.369], [2.909, 7.51, 12.167], [5.854, 3.767, 16.08], [1.514, 4.314, 15.98], [4.262, 5.206, 13.347], [3.536, 9.062, 15.588], [8.178, 6.786, 16.217], [9.877, 9.131, 15.647]]}, "structure_after_r2SCAN": {"cell_angstrom": [10.5, 10.5, 29.0], "elements": "O Si Si Si O O O Si O O O O O O O Si O O Si Si O O Si O O Si O O Si O Si O Si O Si O O O Si O O O O O Si Si O O O Si O O O O Si O O Si O O O O O Si O Si O Si Si Si O O O O O Hf O Hf O O Hf Hf Hf Hf Hf O O O Hf O O O O Hf O Hf O O O O O O O O O O O O O Hf O Hf Hf O Hf Hf O O O O Hf Hf O O O Hf O O Hf O Hf Hf Hf O O O Hf O O O O Hf O O O O Ge O Rb Ge O O O Rb Rb Rb Rb O Rb", "tags": "111010100110101011000100100011101000011111101111011010101000010100111010111121111111212121222221221212221222122122211111211122211122221122122121111111111111111", "positions_angstrom": [[0.477, 7.875, 12.948], [6.09, 9.35, 10.266], [1.754, 6.884, 13.144], [6.634, 8.382, 7.363], [5.087, 1.184, 12.538], [3.826, 2.789, 8.678], [7.46, 10.334, 10.797], [9.465, 2.589, 8.13], [0.504, 2.255, 7.666], [8.695, 6.863, 12.315], [4.545, 8.364, 10.122], [0.215, 10.23, 7.624], [6.51, 8.238, 11.502], [9.564, 5.928, 5.943], [5.133, 0.242, 10.15], [0.152, 10.073, 5.989], [0.303, 3.315, 11.493], [6.583, 2.964, 10.916], [8.408, 1.641, 5.694], [4.251, 2.934, 7.138], [5.741, 6.997, 7.364], [3.059, 10.008, 11.535], [5.97, 5.375, 7.285], [7.142, 5.053, 6.222], [6.77, 5.59, 11.264], [5.689, 0.572, 5.956], [8.088, 7.968, 6.819], [10.138, 7.206, 8.254], [10.457, 1.907, 10.705], [1.448, 5.344, 12.547], [6.172, 4.432, 10.312], [8.391, 1.663, 7.328], [3.464, 3.405, 10.089], [6.766, 9.087, 8.805], [2.854, 0.858, 6.001], [1.548, 0.157, 5.329], [4.211, 0.313, 5.286], [1.114, 1.111, 9.852], [0.342, 7.427, 9.687], [6.19, 3.457, 13.475], [4.561, 4.488, 10.569], [8.867, 9.417, 12.868], [2.132, 4.3, 10.053], [4.683, 4.481, 6.839], [9.613, 8.178, 12.142], [3.132, 8.478, 10.847], [2.132, 6.715, 14.657], [9.288, 2.363, 9.695], [3.076, 2.492, 6.076], [6.331, 2.282, 12.449], [0.205, 5.936, 10.371], [6.43, 4.784, 8.721], [9.908, 8.426, 10.577], [9.149, 4.119, 7.734], [7.067, 6.911, 12.156], [2.651, 0.53, 7.612], [1.86, 8.037, 9.848], [9.586, 7.378, 6.72], [9.504, 0.503, 5.295], [8.792, 3.213, 5.295], [6.974, 1.133, 5.105], [3.305, 2.138, 11.07], [6.045, 9.573, 6.45], [4.13, 0.735, 11.29], [5.433, 1.809, 6.992], [8.686, 4.574, 6.24], [9.868, 0.875, 11.752], [8.376, 0.239, 12.01], [1.001, 4.746, 11.096], [1.196, 0.878, 8.245], [7.653, 1.397, 12.886], [10.424, 8.464, 5.823], [8.746, 2.323, 19.88], [3.324, -0.174, 17.908], [1.676, 4.846, 19.75], [8.668, 6.273, 18.112], [10.424, 0.924, 21.785], [3.431, 3.709, 19.436], [5.175, 10.068, 19.655], [8.712, 4.836, 19.608], [5.084, 1.016, 18.236], [10.42, 3.719, 19.431], [10.409, 8.934, 19.457], [6.938, 8.889, 19.481], [6.924, 4.703, 23.174], [10.515, 5.092, 17.801], [5.175, 8.655, 23.538], [5.103, 2.303, 19.893], [5.175, 7.287, 22.068], [5.144, 4.816, 19.62], [3.419, 3.453, 21.588], [6.923, 6.171, 21.779], [10.427, 3.452, 21.591], [10.423, 4.702, 23.177], [3.422, 0.924, 21.783], [8.778, 1.066, 18.179], [5.171, 3.406, 23.538], [1.676, 8.652, 23.54], [5.364, 6.532, 16.074], [10.423, 6.172, 21.784], [10.542, -0.164, 17.893], [1.676, 3.405, 23.55], [1.673, 0.594, 23.6], [8.673, 0.598, 23.599], [1.671, 10.071, 19.828], [8.67, 5.85, 23.597], [6.931, 3.45, 21.591], [5.175, 0.596, 23.592], [5.164, 7.546, 19.886], [5.174, 2.037, 22.067], [6.931, 8.7, 21.585], [1.679, 0.994, 18.426], [1.673, 7.286, 22.065], [1.672, 5.848, 23.598], [8.674, 7.289, 22.066], [1.677, 6.3, 18.353], [8.452, 0.76, 16.088], [10.476, 7.583, 17.948], [6.848, 8.929, 15.207], [1.668, 7.554, 19.937], [10.424, 9.949, 23.171], [3.428, 8.934, 19.471], [3.368, 7.583, 17.97], [6.899, 10.212, 17.86], [3.425, 6.172, 21.783], [6.926, 9.952, 23.17], [10.426, 8.701, 21.584], [8.676, 10.089, 19.601], [6.94, 3.696, 19.447], [8.69, 7.544, 19.867], [1.673, 2.039, 22.074], [8.676, 2.041, 22.072], [3.423, 9.948, 23.17], [8.679, 3.406, 23.549], [6.922, 5.053, 17.9], [6.919, 2.245, 18.05], [3.422, 4.701, 23.175], [6.927, 0.923, 21.78], [3.372, 2.328, 17.904], [5.175, 5.849, 23.6], [8.677, 8.655, 23.541], [5.156, 6.304, 18.17], [3.423, 8.7, 21.583], [3.339, 5.077, 17.807], [6.56, 6.685, 13.688], [6.928, 7.568, 17.992], [6.85, 7.152, 15.41], [1.679, 2.315, 19.94], [8.772, 4.286, 13.685], [6.913, -0.044, 16.066], [10.505, 2.33, 17.912], [5.383, 0.782, 16.097], [2.94, 7.485, 12.169], [5.602, 3.554, 15.959], [1.557, 4.0, 15.69], [4.316, 5.245, 13.324], [3.778, 8.907, 15.316], [8.385, 6.527, 15.956], [10.134, 8.89, 15.492]]}, "run_times": ["melt and quench of 2 cells with the learned potential PET-MAD, 64 runs (159 atoms): 2,054 to 6,371 s each on 4 vCPUs (AMD EPYC, Intel Xeon).", "r²SCAN relaxation, 125 runs (159 atoms): 105 to 773 s each on 16 vCPUs (AMD EPYC, Intel Xeon).", "HSE06 single point, 4 runs (159 atoms): 440 to 1,208 s each on 16 vCPUs (AMD EPYC, Intel Xeon)."]}